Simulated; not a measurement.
{"formula": "BiScTe3", "space_group": "R3m", "property": "band gap under pressure", "method": {"name": "r²SCAN+rVV10, from cells of slightly less and more volume with the shape and atoms relaxed, at 0 K", "program": "dft", "known_error": "In our tests of r²SCAN on nine mostly stiff crystals without moments, the gap's dE/d ln V was on average 1.0 eV from the measured one and its dE/dP 7 meV per GPa, though a soft crystal's error per GPa can be many times that."}, "notes": ["Its molecules, chains or layers are only weakly bound to one another, so the modulus, and any slope per GPa, is rough.", "The remaining notes are on the crystal's structure and ground state.", "Without spin–orbit coupling, the gap in r²SCAN+rVV10 of a compound of Pb, Bi or Po can be far wider than the real one, as it is in PbTe and Bi₂Te₃.", "With spin–orbit coupling a gap in r²SCAN+rVV10 is usually too narrow, so it needn't be nearer the real one than the gap without."], "caution": "Some of these results are doubtful; see the notes after them.", "structure": {"cell": {"a": 4.248, "c": 30.965}, "sites": [["Bi", "3a", 0, 0, 0], ["Sc", "3a", 0, 0, 0.2038], ["Te", "3a", 0, 0, 0.3895], ["Te", "3a", 0, 0, 0.5946], ["Te", "3a", 0, 0, 0.8221]], "relaxed_in": "r²SCAN+rVV10", "starting_structure": "a calculated one, made by putting other elements into a structure from the Materials Project or the Crystallography Open Database and relaxing it with the learned potential PET-OMat"}, "values": {"gap_slope_with_pressure_meV_per_GPa": -217, "gap_slope_with_log_volume_eV": 6.7, "least_direct_gap_slope_with_log_volume_eV": 3.15, "hydrostatic_bulk_modulus_GPa": 30.9}, "ground_state": {"method": "r²SCAN+rVV10", "program": "dft", "energy_above_hull_meV_per_atom": 23, "band_gap_eV": 1.0, "band_gap_with_spin_orbit_eV": 0.0, "magnetic_order": "none"}, "notes_on_the_results": {"notes": ["With 2% less and more volume (steps of 0.02 in ln V), and the shape and atoms relaxed, the pressure changes by +0.68 and −0.56 GPa, which is a bulk modulus of 30.9 GPa. Each 1% of volume changes a by 0.24% and c by 0.52%.", "The r²SCAN+rVV10 gap changes by −134 meV when squeezed and by +134 meV when stretched, so dE/d ln V is 6.70 eV and dE/dP is −216.8 meV per GPa.", "The least direct gap changes by −66 meV when squeezed and by +60 meV when stretched, so its dE/d ln V is 3.15 eV and its dE/dP is −101.8 meV per GPa.", "Spin–orbit coupling closes the gap in r²SCAN+rVV10, so these values, which leave it out, may be far off."]}, "run_times": {"this_property": ["r²SCAN+rVV10 relaxation in a fixed cell, 7 runs (5 atoms, 338 k-points): from 8 s (1 step) to 14 s (5 steps) on 16 vCPUs (AMD EPYC), summing to 68 s.", "r²SCAN+rVV10 single point with band energies, 3 runs (5 atoms, bands at 36 k-points): from 8 s (64 k-points) to 12 s (169 k-points) on 4 vCPUs (AMD EPYC), summing to 29 s.", "Together these used 20 vCPU-minutes."]}}